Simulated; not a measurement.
{"formula": "Gd2Ge2O7", "space_group": "Fd-3m", "property": "altermagnetism and spin splitting", "method": {"name": "r²SCAN", "program": "dft", "known_error": "Its classing of a given order agreed with a second analysis for all 137 antiferromagnets in our tests, and r²SCAN overstated the largest splitting by 40% in the one metal that we set against photoemission (Yang et al., arXiv:2405.12575)."}, "notes": ["These values belong to the calculated collinear order, which may well not be the real one, and another order would have others.", "The remaining notes are on the crystal's structure and ground state.", "The gap in r²SCAN is typically 20 to 30% too narrow, by our tests.", "r²SCAN can choose the wrong magnetic order, or give one to a crystal that really has none."], "caution": "Some of these results are doubtful; see the notes after them.", "structure": {"origin_choice": 2, "cell": {"a": 10.005}, "sites": [["Gd", "16c", 0, 0, 0], ["Ge", "16d", 0.5, 0.5, 0.5], ["O", "8a", 0.125, 0.125, 0.125], ["O", "48f", 0.4252, 0.125, 0.125]], "relaxed_in": "r²SCAN", "starting_structure": "a guess, made by putting other elements into another crystal's structure, and relaxing or resizing it with learned potentials"}, "values": {"is_altermagnet": true, "largest_spin_moment_within_a_sphere_μB": 6.8, "wave_type": "d", "mean_splitting_in_the_top_1_eV_of_filled_states_eV": 0.041, "mean_splitting_in_the_bottom_1_eV_of_empty_states_eV": 0.053, "largest_splitting_in_those_filled_states_eV": 0.345, "is_clearly_below_other_sorts_of_order": false, "best_other_order_less_best_altermagnet_meV_per_magnetic_atom": 0.0}, "ground_state": {"method": "r²SCAN", "program": "dft", "energy_above_hull_meV_per_atom": 10, "magnetic_order": "antiferromagnetic"}, "notes_on_the_results": {"notes": ["In the calculated order, spins are opposed in 2/3 of the Gd–Gd pairs at 3.54 Å. The real crystal's pattern can be another.", "It is an altermagnet, of d-wave type. No translation or inversion takes one spin's atoms to the other's, but a fourfold screw rotation does. So the two spins' bands are split, with a sign that changes across two surfaces through Γ. Of the orders that were searched, the best that isn't an altermagnet lies within 0.5 meV per Gd of it, which is too close to rank. That compares the best order of each sort on the structure and k-points of the search's rougher runs, and so leaves out what each gains by relaxing. An order that alternates from cell to cell is no altermagnet. For each of the 3 distinct ways to double the cell, the one that is most like this order was also run, with no atom moved from this order's own relaxed structure. The lowest of those, which alternates across the (100) planes, lies within 0.5 meV per Gd of it, which is too close to rank. The energy that is given for the best other order counts the lowest of the doubled cells too.", "The splittings leave out spin–orbit coupling, and are between each band and the same band of the other spin at its k-point. A mean splitting is over a mesh of 251 k-points that is skewed to keep off the planes where symmetry allows no splitting. The largest splitting found in the top 1 eV of the filled states is 0.34 eV, between −0.39 and −0.04 eV from the valence top, at a point near k = (0.6, 0.49, 0.01). Bands are paired in order of energy, which understates a splitting where they cross. Here k is in the reciprocal axes of the conventional cell.", "The remaining notes are on the crystal's structure and ground state.", "The crystal lies 10 meV per atom above another structure of this formula, one from OQMD in space group P4_12_12."]}, "run_times": {"this_property": ["r²SCAN single point with band energies (22 atoms, 6×6×6 k-mesh, bands at 125 k-points, spin-polarised): 41 s on 16 vCPUs (AMD EPYC).", "r²SCAN single point (22 atoms, 4×4×4 k-mesh, spin-polarised): 26 s on 4 vCPUs (AMD EPYC).", "r²SCAN single point, 3 runs (44 atoms, 32 k-points, spin-polarised): 18 to 20 s each on 16 vCPUs (AMD EPYC), summing to 57 s.", "Together these used 28 vCPU-minutes."]}}